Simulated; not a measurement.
{"formula": "Mn2TaSe6", "space_group": "C2/m", "property": "orbital make-up of the electronic states", "method": {"name": "r²SCAN+rVV10, with Löwdin's projections of the states", "program": "our DFT code", "known_error": "In our tests on 61 crystals, our DFT code and VASP agreed within 0.05 eV on a centre and 1 point on a share nine times in ten, but another choice of orbitals often changes a share by 10 to 60% of itself, and typically moves a centre by 0.1 eV, or by 0.3 for an early metal's d and 0.7 for a metal's p."}, "notes": ["Our DFT code projects the states on free atoms' orbitals, made orthogonal by Löwdin's method, and our own script averages over energy, so counts and shares are approximate.", "A shell's centre is the mean energy of the middle 80% of its filled states, over all its element's atoms, and its marks are the means around their 10% and 90% points. Its count includes its share of the bonds, so a formally empty shell has one too.", "Energies are from the Fermi level, and states are counted down to −12 eV, or −17 for Ta 5d and Se 4p. A shell may have gaps between its marks, so its centre is a mean and needn't be a level. Weight in a distant band can pull a mark far out, and the centre too.", "Densities of states are of both spins, and are converged to about 5%, except beside narrow peaks and in dips. Those at the Fermi level are averaged over about 0.1 eV, so beside a steep edge they take in its tail.", "The rest of the states lies in shells that aren't named, such as most elements' outer s, or in no orbital, as between the atoms. Most metals' empty p shells aren't projected on, so their neighbours' counts and shares take in part of that weight.", "These states are calculated without spin–orbit coupling, which would split Se 4p and Ta 5d.", "The remaining notes are on the crystal's structure and ground state.", "Without a U, r²SCAN+rVV10 can turn an insulating sulfide or selenide with moments into a metal, as r²SCAN did GaV₄S₈ in our tests, though most such metals had no gap in HSE06 either.", "r²SCAN+rVV10 can give a metal moments that are too large, or that the real one lacks, and can choose the wrong order."], "values": {"filled_shells": {"Mn 3d": {"electrons_per_atom": 5.3, "centre_eV": -3.7, "lower_mark_eV": -5.0, "upper_mark_eV": -2.1}, "Ta 5d": {"electrons_per_atom": 3.7, "centre_eV": null, "lower_mark_eV": null, "upper_mark_eV": -1.1}, "Se 4p": {"electrons_per_atom": 4.5, "centre_eV": -3.35, "lower_mark_eV": -5.4, "upper_mark_eV": -1.3}}, "states_at_the_fermi_level_per_eV_per_atom": 0.35, "mean_states_per_eV_per_atom_in_ranges_from_the_fermi_level": {"−1.5 to 0 eV": 0.32, "−0.3 to 0 eV": 0.33, "0 to 0.3 eV": 0.39, "0 to 1.5 eV": 0.6}, "shares_at_the_fermi_level_percent": {"Se 4p": 53, "Ta 5d": 22, "Mn 3d": 21, "the rest": 5}, "states_at_the_fermi_level_per_eV_per_atom_of_its_element": {"Mn 3d": 0.33, "Ta 5d": 0.7, "Se 4p": 0.28}}, "structure": {"cell": {"a": 13.435, "b": 3.567, "c": 8.583, "beta": 106.46}, "sites": [["Mn", "4i", 0.3328, 0, 0.6665], ["Ta", "2a", 0, 0, 0], ["Se", "4i", 0.0288, 0, 0.3069], ["Se", "4i", 0.3029, 0, 0.3679], ["Se", "4i", 0.3567, 0, 0.9718]], "relaxed_in": "r²SCAN+rVV10", "starting_structure": "a calculated one, made by putting other elements into a structure from the Materials Project or the Crystallography Open Database and relaxing it with the learned potential PET-OMat"}, "ground_state": {"method": "r²SCAN+rVV10", "program": "our DFT code", "energy_above_hull_meV_per_atom": 25, "magnetic_order": "ferromagnetic"}, "notes_on_the_results": {"notes": ["Part of Ta 5d lies far down, among the s bands, which pull its lower mark down to −9.8 eV, and can pull its centre too, which comes out at −3.84 eV, so neither is given as a value.", "Within 1.5 eV of the Fermi level the density of states, per eV and atom and averaged over about 0.1 eV, is highest (0.77) at +1.25 eV. Within 1.5 eV of the Fermi level it is lowest (0.22) at −0.50 eV."]}, "run_times": {"this_property": ["Our DFT code, r²SCAN+rVV10 single point with density of states (9 atoms, 500 k-points, 2,888-point k-mesh for the density of states, spin-polarised): 2.0 min on 16 vCPUs (AMD EPYC)."]}}